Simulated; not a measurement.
{"formula": "ScFePd4Ga2", "space_group": "P4/mmm", "property": "magnetic ground state among collinear orders", "method": {"name": "r²SCAN", "program": "dft", "known_error": "On metals of V to Ni other than oxides and halides in our tests, it told rightly whether a magnet has a net moment or is an antiferromagnet in 82 of 96, made strong magnets' net moments 14% too large on average, and gave moments to 13 of 22 that have no magnetic order. Its competing phases and elements may have used any of our builds. Put on one zero, their energies agreed within 0.13 meV per atom in nine of ten, but about one magnetic run in fifty ended in another state."}, "notes": ["The moments are spins alone, and a site's is that within a sphere whose radius is about 0.4 of its atom's shortest bond.", "r²SCAN puts the magnetic metals Cr, Fe and Co too low in energy beside many of their compounds, so one that has been made can seem unstable, most of all where that element is among its competing phases.", "Plain r²SCAN's moments in the antiferromagnetic metals that we tested were about right where the measured ones are large, but 1 to 2 μB too high where those are about 2 μB or less. Plain r²SCAN also gives moments, small or large, to many metals that have no magnetic order."], "caution": "Some of these results are doubtful; see the notes after them.", "structure": {"cell": {"a": 4.35, "c": 6.342}, "sites": [["Sc", "1a", 0, 0, 0], ["Fe", "1d", 0.5, 0.5, 0.5], ["Pd", "4i", 0, 0.5, 0.2632], ["Ga", "1b", 0, 0, 0.5], ["Ga", "1c", 0.5, 0.5, 0]], "relaxed_in": "r²SCAN", "starting_structure": "a calculated one from the Open Quantum Materials Database"}, "values": {"magnetic_order": "antiferromagnetic", "kind_of_order_is_decided_in_this_method": true, "net_moment_μB_per_formula_unit": 0.0, "site_moments_μB": {"Fe": [3.27, -3.27], "Pd": [0.06, -0.06]}, "list_of_orders": [{"order": "the ground state's order (spins opposed in none of the Fe–Fe pairs at 4.41 Å and all at 6.17 Å)", "energy_meV_per_magnetic_atom": -33}, {"order": "parallel spins", "energy_meV_per_magnetic_atom": 0}, {"order": "spins opposed in half of the Fe–Fe pairs at 4.41 Å and none at 6.17 Å", "energy_meV_per_magnetic_atom": 22}, {"order": "spins opposed in half of the Fe–Fe pairs at 4.41 Å and all at 6.17 Å", "energy_meV_per_magnetic_atom": 34}, {"order": "spins opposed in all of the Fe–Fe pairs at 4.41 Å and all at 6.17 Å", "energy_meV_per_magnetic_atom": 75}]}, "ground_state": {"method": "r²SCAN", "program": "dft", "energy_above_hull_meV_per_atom": 74}, "notes_on_the_results": {"notes": ["By their coarse meshes of k-points, the list's energies can be several meV off.", "Spins are parallel out to 6.15 Å, and opposed in all of the Fe–Fe pairs at 6.34 Å and in all at 7.69 Å. The spins form alternating (001) layers, 6.3 Å apart.", "This is the lowest state found from seven collinear starts. The list's distances and energies, per Fe, are from rougher runs with fewer k-points, on the structure relaxed from parallel spins. With the two compared states relaxed and with the full k-points, this state lies 33 meV per Fe below parallel spins. The list leaves out further states, from +78 up."]}}